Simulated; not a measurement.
{"formula": "MgHfAgIn", "space_group": "P4mm", "property": "optical response and colour of a metal", "method": {"name": "r²SCAN", "program": "dft", "known_error": "In our tests on 21 metals, its reflectance near 633 nm missed the measured one by 4 percentage points in the median, but by 19 to 28 in copper, TiN and AuAl₂, and in an earlier test by 38 in VN."}, "notes": ["The spectrum is that of independent particles, without local fields or spin–orbit coupling. The free electrons' damping isn't calculated, but taken as 0.1 eV. The transitions between bands are smeared by 0.1 eV, and their lifetimes, which would smooth peaks and dips, are left out.", "A reflectance is a flat surface's at normal incidence, and the colour is that of its mirror reflection in daylight. They and ε are means over polarisations. The film is free-standing and has that mean ε, and the sunlight is AM1.5G. The sphere is far smaller than the wavelength, and a value for a range is a mean over photon energy. The dip is the lowest clear local minimum from 390 to 750 nm, and its place is only rough.", "r²SCAN puts the filled d bands of Ag too high, so any transitions from them begin too low, in a true metal by some tenths of an eV.", "The lowest plasmon is taken as the first energy at which ε₁ rises through zero with an ε₂ under 2, or under 5 if that zero is sharp. The strongest peak of energy loss can lie far higher. Over 8 eV ε₁ often grazes zero, so the plasmon can be many eV wide, and another zero could have counted. Its energy hasn't been tested against measurement."], "values": {"unscreened_plasma_energy_of_free_electrons_eV": 4.64, "least_unscreened_plasma_energy_over_polarisations_eV": 4.5, "polarisation_of_plasmon_and_onset": "none, as they are those of the mean ε", "lowest_plasmon_eV": 11.72, "interband_onset_eV": null, "reflectance_percent": {"450 nm": 57, "550 nm": 56, "633 nm": 58, "650 nm": 57}, "permittivity_at_633_nm": {"ε1": -0.14, "ε2": 26}, "dip_in_reflectance": {"wavelength_nm": 490, "reflectance_percent": 54}, "interband_ε2": {"0.5 eV": 41, "0.75 eV": 34, "1 eV": 37, "1.25 eV": 30, "1.5 eV": 28, "2 eV": 25, "3 eV": 20, "5 eV": 4.4}, "plasmonic_quality_−ε1/ε2_at_633_nm": 0.01, "colour_CIELAB": {"L*": 80, "a*": 2, "b*": 0, "C*": 2}, "sunlight_absorbed_by_an_opaque_piece_percent": 40, "daylight_through_a_10_nm_film_percent": 20, "width_of_hyperbolic_range_eV": 0.0, "absorption_of_a_small_sphere_in_water_um2_per_um3": {"400 to 700 nm": 12, "700 to 1350 nm": 4.9}, "mean_interband_ε2_from_800_to_2500_nm": 34}, "structure": {"cell": {"a": 3.193, "c": 7.899}, "sites": [["Mg", "1a", 0, 0, 0], ["Hf", "1a", 0, 0, 0.4593], ["Ag", "1b", 0.5, 0.5, 0.2147], ["In", "1b", 0.5, 0.5, 0.7262]], "relaxed_in": "r²SCAN", "starting_structure": "a calculated one from the Alexandria database"}, "ground_state": {"method": "r²SCAN", "program": "dft", "energy_above_hull_meV_per_atom": 97, "magnetic_order": "none"}, "notes_on_the_results": {"notes": ["The free electrons' plasma energy is 4.64 eV (4.5 across c and 4.9 along c). The mean ε₁ first rises through zero at 1.72 eV, but with an ε₂ of 24 that is too damped to count as a plasmon. The lowest zero that is sharp, or has little loss, is the plasmon at 11.72 eV.", "The mean ε₂ of the transitions between bands is already over 1 at 0.3 eV, the lowest energy that is looked at, so no onset is given. A clear window, in which it stays under 1 just above the plasmon, is looked for only where the plasmon lies under 5 eV.", "At 633 nm, by axis, ε is −3.9 + 26i across c and 7.3 + 24i along c. Depending on the polarisation, it reflects 61% across c and 53% along c, a contrast of 8 points.", "The absorption of a small sphere of it in water has no strong, clear peak between 0.5 and 5 eV, but rises to 90 μm² per μm³ by 5 eV. The sphere's plasmon needs ε₁ near −3.5 and a small ε₂.", "From 1.42 eV to 2.65 eV, ε₁ is negative for one polarisation and positive for another, and that is the widest of several such stretches. But to count as hyperbolic it has to be larger in size than ε₂ in both, and no such range is 0.05 eV wide. Within that stretch it comes nearest at 2.02 eV, where ε is −4.7 + 25i across c and 5.1 + 26i along c."]}, "run_times": {"this_property": ["r²SCAN single point with independent-particle optics (4 atoms, 726 k-points, 363-point k-mesh for the optics, 64 bands, k·p interpolation between the k-points): 29 s on 4 vCPUs (AMD EPYC)."]}}